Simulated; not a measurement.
{"formula": "YZrRu2", "space_group": "Fm-3m", "property": "Mössbauer parameters", "of": {"nucleus": "99Ru"}, "method": {"name": "r²SCAN", "program": "dft", "known_error": "In our tests its isomer shifts missed 11 measured ones by 0.06 mm/s on average, of a range of 1.9."}, "notes": ["The parameters are for atoms at rest. Velocities are for the γ ray of 89.4 keV.", "The isomer shift is against Ru metal, from the density at the nucleus by a straight line that is fitted to the measured shifts of 11 sites. Four of those are complex ions, which we calculated in salts of our own choice."], "values": {"sites": {"Ru": {"isomer_shift_mm_per_s": -0.12, "quadrupole_coupling_mm_per_s": 0}}}, "structure": {"cell": {"a": 6.64}, "sites": [["Y", "4a", 0, 0, 0], ["Zr", "4b", 0.5, 0.5, 0.5], ["Ru", "8c", 0.25, 0.25, 0.25]], "relaxed_in": "r²SCAN", "starting_structure": "a calculated one from the Materials Project"}, "ground_state": {"method": "r²SCAN", "program": "dft", "energy_above_hull_meV_per_atom": 40, "magnetic_order": "none"}, "notes_on_the_results": {"notes": ["By Löwdin's projections, Ru's d orbitals hold 7.49 electrons. These counts move charge from anions to cations, so they compare only between sites with like neighbours, and to about 0.03 electron.", "The remaining notes are on the crystal's structure and ground state.", "The crystal lies 40 meV per atom above another structure of this formula, one from OQMD in space group P4/mmm."]}, "run_times": {"this_property": ["r²SCAN single point with electric field gradients, 2 runs (4 atoms): 8 s (5,488 k-points) and 12 s (24×24×24 k-mesh) on 4 vCPUs (AMD EPYC).", "r²SCAN single point (4 atoms, 14×14×14 k-mesh): 8 s on 4 vCPUs (AMD EPYC).", "Together these used 1.9 vCPU-minutes."]}}